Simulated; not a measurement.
{"formula": "PbZrO3", "space_group": "Pbam", "property": "a dopant's or impurity's charge states, levels and formation energy", "of": {"defect": "interstitial Pd"}, "series": ["Guests between the atoms in PbZrO3 (Pbam)", "Pd between the atoms in different crystals"], "results": {"r²SCAN": {"method": {"name": "r²SCAN supercell at one k-point, searched from several starting structures in PBEsol, corrected for its size, and set against HSE06's band edges", "program": "VASP 6.6.1 for the supercells and the alignment of the band edges, and our DFT code for the host's permittivities, gap in HSE06 and competing phases, with our own scripts for the search, the relaxations and the size correction", "known_error": "As it's run here, against 10 measured levels of interstitials (all in Si or Ge), this method was 0.08 eV off on average, or 7% of the gap (18% at worst), where guessing mid-gap is 27% off. Any that it didn't find in the gap (2) count as at its edge. That passed our mark. As it's run here, against 33 measured levels of 4d and 5d metals on a site (21 in Si or Ge), this method was 0.18 eV off on average, or 14% of the gap (35% at worst), and mostly too high, where guessing mid-gap is 26% off. Any that it didn't find in the gap (5) count as at its edge. That passed our mark. The tests of the method as it's run here weren't blind: the calculation, and our rules for which values count, were refined after results on those cases had been seen, though nothing was fitted to them. Formation energies were checked only for 8 interstitial 3d metals in Si, and were 0.43 eV (16%) from measured ones on average, and mostly too low.", "formation_energies": "They are VASP's, and aren't shifted to our DFT code's, since no repeat in that code gave one. Only one of the host's elements is set by our DFT code's formation energy of the host. VASP's PAW files here are lighter, and on 247 binary compounds such files' formation energies differed from our DFT code's by 2% on average, but by up to 0.6 eV an ion in oxides."}, "values": {"stable_charges": null, "transition_levels": null, "formation_energy_with_fermi_level_at_valence_band_top_eV": null, "formation_energy_with_fermi_level_in_mid_gap_eV": null}}, "HSE06": {"method": {"name": "HSE06 supercell at one k-point, with the atoms relaxed from where r²SCAN left them after a search in PBEsol, and corrected for its size", "program": "Our DFT code, after the semilocal runs in VASP 6.6.1, with our own scripts for the search, the relaxations and the size correction", "known_error": "As it's run here, against 9 measured levels of interstitials (all in Si or Ge), this method was 0.13 eV off on average, or 12% of the gap (28% at worst), where guessing mid-gap is 26% off. Any that it didn't find in the gap (2) count as at its edge. That missed our pass mark, since it lacked over a fifth of the levels. It gave no value for 1 more. As it's run here, against 33 measured levels of 4d and 5d metals on a site (21 in Si or Ge), this method was 0.12 eV off on average, or 10% of the gap (32% at worst), and mostly too high, where guessing mid-gap is 26% off. Any that it didn't find in the gap (6) count as at its edge. That passed our mark. The tests of the method as it's run here weren't blind: the calculation, and our rules for which values count, were refined after results on those cases had been seen, though nothing was fitted to them."}, "values": {"stable_charges": null, "transition_levels": null}}, "DD-RSH-CAM": {"method": {"name": "DD-RSH-CAM supercell at one k-point, with the atoms relaxed from where r²SCAN left them after a search in PBEsol, and corrected for its size", "program": "Our DFT code, after the semilocal runs in VASP 6.6.1, with our own scripts for the search, the relaxations and the size correction", "known_error": "As it's run here, against 9 measured levels of interstitials (all in Si or Ge), this method was 0.23 eV off on average, or 20% of the gap (54% at worst), and mostly too high, where guessing mid-gap is 26% off. Any that it didn't find in the gap (2) count as at its edge. That missed our pass mark, since it lacked over a fifth of the levels. It gave no value for 1 more. As it's run here, against 31 measured levels of 4d and 5d metals on a site (21 in Si or Ge), this method was 0.17 eV off on average, or 13% of the gap (32% at worst), and mostly too high, where guessing mid-gap is 25% off. Any that it didn't find in the gap (6) count as at its edge. That passed our mark. It gave no value for 2 more. The tests of the method as it's run here weren't blind: the calculation, and our rules for which values count, were refined after results on those cases had been seen, though nothing was fitted to them."}, "values": {"stable_charges": null, "transition_levels": null}}}, "explaining_quantities": {"about": "These are for the first supercell, and the charges that came out stable, except those whose energy is only an estimate. Each functional relaxes from the last one's structure, and stops once it's predicted to gain under 8 meV more (16 in r²SCAN, after its first step), so distances may be a few hundredths of an Å off its own minimum, or still the last one's. One k-point can split bonds that should be equal, by as much as 6% for a soft centre in a narrow gap, and so a splitting of that size doesn't show a real distortion. A guest's move off its site may be false too. Orbitals are Kohn–Sham ones at the supercell's one k-point, which misses the band edges, and count from that functional's own valence-band top with no correction for the cell's charge, so they aren't transition levels. The nearest atoms needn't all be bonded.", "host_band_edges_on_r²SCAN's_structure_with_the_mean_potentials_aligned": {"r²SCAN": {"valence_band_top_eV": 0.0, "conduction_band_bottom_eV": 3.27}, "HSE06": {"valence_band_top_eV": -0.44, "conduction_band_bottom_eV": 3.41}}, "r²SCAN": {"moments_and_shares": "within VASP's atomic spheres", "by_charge": {"+4": {"is_settled": false, "nearest_atoms_Å": {"O": [2.03, 2.03, 2.04, 2.05]}, "largest_move_of_a_host_atom_Å": 0.44, "the_cell's_moment_μB": 0, "highest_filled_orbital": {"eV": -0.14, "percent_on_the_guest": 2}, "lowest_empty_orbital": {"eV": 0.72, "percent_on_the_guest": 22}}, "+2": {"is_settled": false, "nearest_atoms_Å": {"O": [2.03, 2.03, 2.07, 2.07]}, "largest_move_of_a_host_atom_Å": 0.69, "the_cell's_moment_μB": 0, "highest_filled_orbital": {"eV": 0.46, "percent_on_the_guest": 32}, "lowest_empty_orbital": {"eV": 2.32, "percent_on_the_guest": 56}}, "0": {"is_settled": false, "nearest_atoms_Å": {"O": [2.1, 2.1, 2.63], "Pb": [2.68]}, "largest_move_of_a_host_atom_Å": 0.37, "the_cell's_moment_μB": 0, "highest_filled_orbital": {"eV": 1.15, "percent_on_the_guest": 48}, "lowest_empty_orbital": {"eV": 3.73, "percent_on_the_guest": 8}}, "-2": {"is_settled": false, "nearest_atoms_Å": {"O": [2.33, 2.35], "Pb": [2.62, 2.63], "Zr": [2.82, 2.84, 2.9]}, "largest_move_of_a_host_atom_Å": 0.77, "the_cell's_moment_μB": 0, "highest_filled_orbital": {"eV": 1.99, "percent_on_the_guest": 24}, "lowest_empty_orbital": {"eV": 3.47, "percent_on_the_guest": 12}}, "-4": {"is_settled": false, "nearest_atoms_Å": {"O": [2.32, 2.38], "Pb": [2.6, 2.64], "Zr": [2.74, 2.78, 2.8]}, "largest_move_of_a_host_atom_Å": 0.94, "the_cell's_moment_μB": 0, "highest_filled_orbital": {"eV": 2.5, "percent_on_the_guest": 12}, "lowest_empty_orbital": {"eV": 3.65, "percent_on_the_guest": 5}}}}, "HSE06": {"moments_and_shares": "Hirshfeld's and Voronoi's, in our DFT code", "by_charge": {"+4": {"is_settled": false, "nearest_atoms_Å": {"O": [2.01, 2.01, 2.02, 2.02]}, "largest_move_of_a_host_atom_Å": 0.44, "the_cell's_moment_μB": 0, "highest_filled_orbital": {"eV": -0.11, "percent_on_the_guest": 3}, "lowest_empty_orbital": {"eV": 1.24, "percent_on_the_guest": 20}}, "+3": {"is_settled": false, "nearest_atoms_Å": {"O": [2.01, 2.01, 2.03, 2.04]}, "largest_move_of_a_host_atom_Å": 0.67, "the_cell's_moment_μB": 1, "moment_on_the_guest_μB": 0.31, "highest_filled_orbital": {"eV": 0.28, "percent_on_the_guest": 17}, "lowest_empty_orbital": {"eV": 1.25, "percent_on_the_guest": 28}}, "+2": {"is_settled": false, "nearest_atoms_Å": {"O": [2.02, 2.02, 2.05, 2.05]}, "largest_move_of_a_host_atom_Å": 0.7, "the_cell's_moment_μB": 0, "highest_filled_orbital": {"eV": 0.46, "percent_on_the_guest": 24}, "lowest_empty_orbital": {"eV": 3.44, "percent_on_the_guest": 46}}, "+1": {"is_settled": false, "nearest_atoms_Å": {"O": [2.12, 2.12, 2.37, 2.37]}, "largest_move_of_a_host_atom_Å": 0.39, "the_cell's_moment_μB": 1, "moment_on_the_guest_μB": 0.65, "highest_filled_orbital": {"percent_on_the_guest": 34}, "lowest_empty_orbital": {"eV": 3.2, "percent_on_the_guest": 54}}, "0": {"is_settled": false, "nearest_atoms_Å": {"O": [2.09, 2.09, 2.6], "Pb": [2.69]}, "largest_move_of_a_host_atom_Å": 0.36, "the_cell's_moment_μB": 0, "highest_filled_orbital": {"eV": 1.33, "percent_on_the_guest": 42}, "lowest_empty_orbital": {"eV": 4.47, "percent_on_the_guest": 7}}, "-2": {"is_settled": false, "nearest_atoms_Å": {"O": [2.3, 2.33], "Pb": [2.6, 2.61], "Zr": [2.82, 2.86]}, "largest_move_of_a_host_atom_Å": 0.8, "the_cell's_moment_μB": 0, "highest_filled_orbital": {"eV": 2.26, "percent_on_the_guest": 20}, "lowest_empty_orbital": {"eV": 4.17, "percent_on_the_guest": 9}}, "-4": {"is_settled": false, "nearest_atoms_Å": {"O": [2.28, 2.35], "Pb": [2.6, 2.64], "Zr": [2.77, 2.77, 2.83]}, "largest_move_of_a_host_atom_Å": 0.91, "the_cell's_moment_μB": 0, "highest_filled_orbital": {"eV": 2.73, "percent_on_the_guest": 10}, "lowest_empty_orbital": {"eV": 4.32, "percent_on_the_guest": 3}}}}, "DD-RSH-CAM": {"moments_and_shares": "Hirshfeld's and Voronoi's, in our DFT code", "by_charge": {"+4": {"is_settled": false, "nearest_atoms_Å": {"O": [1.99, 1.99, 2.0, 2.01]}, "largest_move_of_a_host_atom_Å": 0.45, "the_cell's_moment_μB": 0, "highest_filled_orbital": {"eV": -0.17, "percent_on_the_guest": 4}, "lowest_empty_orbital": {"eV": 1.79, "percent_on_the_guest": 20}}, "+3": {"is_settled": false, "nearest_atoms_Å": {"O": [1.98, 1.99, 2.01, 2.02]}, "largest_move_of_a_host_atom_Å": 0.75, "the_cell's_moment_μB": 1, "moment_on_the_guest_μB": 0.38, "highest_filled_orbital": {"eV": 0.21, "percent_on_the_guest": 16}, "lowest_empty_orbital": {"eV": 2.03, "percent_on_the_guest": 31}}, "+2": {"is_settled": false, "nearest_atoms_Å": {"O": [2.01, 2.01, 2.04, 2.04]}, "largest_move_of_a_host_atom_Å": 0.76, "the_cell's_moment_μB": 0, "highest_filled_orbital": {"eV": 0.48, "percent_on_the_guest": 24}, "lowest_empty_orbital": {"eV": 4.43, "percent_on_the_guest": 44}}, "0": {"is_settled": false, "nearest_atoms_Å": {"O": [2.1, 2.1, 2.62], "Pb": [2.71]}, "largest_move_of_a_host_atom_Å": 0.31, "the_cell's_moment_μB": 0, "highest_filled_orbital": {"eV": 1.4, "percent_on_the_guest": 42}, "lowest_empty_orbital": {"eV": 4.97, "percent_on_the_guest": 2}}, "-2": {"is_settled": false, "nearest_atoms_Å": {"O": [2.32, 2.42], "Pb": [2.57, 2.59], "Zr": [2.79, 2.86, 2.89]}, "largest_move_of_a_host_atom_Å": 0.85, "the_cell's_moment_μB": 0, "highest_filled_orbital": {"eV": 2.42, "percent_on_the_guest": 20}, "lowest_empty_orbital": {"eV": 4.78, "percent_on_the_guest": 8}}, "-4": {"is_settled": false, "nearest_atoms_Å": {"O": [2.27, 2.44, 2.75], "Pb": [2.61, 2.63], "Zr": [2.78, 2.81, 2.82, 2.82]}, "largest_move_of_a_host_atom_Å": 0.91, "the_cell's_moment_μB": 0, "highest_filled_orbital": {"eV": 2.92, "percent_on_the_guest": 10}, "lowest_empty_orbital": {"eV": 4.79, "percent_on_the_guest": 2}}}}}, "structure": {"host": {"relaxed_in": "r²SCAN", "relaxed_by": "our DFT code", "cell": {"a": 5.916, "b": 11.826, "c": 8.22}, "sites": [["Pb", "4g", 0.2027, 0.1301, 0], ["Pb", "4h", 0.1936, 0.1242, 0.5], ["Zr", "8i", 0.2397, 0.3762, 0.2504], ["O", "4e", 0, 0, 0.2963], ["O", "4f", 0, 0.5, 0.2687], ["O", "4g", 0.1987, 0.9032, 0], ["O", "4h", 0.2235, 0.8446, 0.5], ["O", "8i", 0.0328, 0.2382, 0.2205]], "starting_structure": "a measured one from the Crystallography Open Database"}, "defect_in_r²SCAN": {"supercell_vectors_Å": [[-5.916, 0.0, 8.22], [5.916, 0.0, 8.22], [0.0, 11.826, 0.0]], "the_16_nearest_atoms_from_the_guest_by_charge_Å": {"+4, not settled": [["O", 0.0, -0.01, 2.03], ["O", 0.0, -0.01, -2.03], ["O", 1.26, 1.61, 0.0], ["O", -1.25, -1.62, 0.0], ["Pb", -2.08, 1.69, 0.0], ["Pb", 2.07, -1.73, -0.01], ["Zr", 1.53, 1.52, 2.13], ["Zr", 1.53, 1.52, -2.13], ["Zr", -1.52, -1.55, 2.13], ["Zr", -1.52, -1.55, -2.13], ["O", -2.96, 0.01, -1.59], ["O", -2.97, 0.0, 1.6], ["O", 2.98, -0.01, 1.61], ["O", 2.99, -0.01, -1.61], ["O", 0.22, 3.08, 2.36], ["O", 0.22, 3.08, -2.36]], "+2, not settled": [["O", -1.45, -1.4, 0.25], ["O", -1.44, 1.43, -0.16], ["O", 1.45, 1.46, -0.23], ["O", 1.41, -1.52, 0.11], ["Pb", -0.24, -0.13, -2.68], ["Pb", -0.21, 0.09, 2.71], ["Zr", 2.92, -0.04, 0.01], ["Zr", -0.12, 3.05, 0.04], ["Zr", -0.05, -3.06, -0.02], ["Zr", -3.1, -0.03, 0.02], ["O", 0.1, 2.65, 2.09], ["O", -0.37, -2.75, -2.07], ["O", -2.77, -0.31, -2.08], ["O", -2.99, 0.29, 2.07], ["O", 3.01, 0.29, 2.05], ["O", 3.17, -0.35, -2.05]], "0, not settled": [["O", -0.04, -0.05, 2.1], ["O", -0.04, -0.05, -2.1], ["O", 1.77, 1.94, 0.0], ["Pb", -2.05, 1.72, 0.0], ["Pb", 1.96, -1.83, 0.0], ["O", -1.94, -2.09, 0.0], ["Zr", 1.45, 1.46, 2.05], ["Zr", 1.46, 1.46, -2.05], ["Zr", -1.53, -1.52, -2.01], ["Zr", -1.53, -1.52, 2.01], ["O", 2.97, -0.02, 1.71], ["O", 2.97, -0.02, -1.71], ["O", -3.04, -0.04, -1.68], ["O", -3.04, -0.05, 1.68], ["O", 0.13, 3.02, 2.29], ["O", 0.13, 3.03, -2.29]], "-2, not settled": [["O", -1.52, -1.75, 0.23], ["O", -1.54, 1.77, -0.12], ["Pb", 0.27, -0.07, -2.61], ["Pb", 0.27, 0.11, 2.61], ["Zr", -2.82, -0.02, 0.07], ["Zr", 0.33, 2.82, 0.06], ["Zr", 0.33, -2.88, 0.1], ["Zr", 2.94, -0.04, 0.1], ["O", 2.29, 1.99, -0.02], ["O", 2.22, -2.07, 0.16], ["O", -2.5, 0.28, 2.15], ["O", -2.73, -0.22, -1.94], ["O", 0.07, -2.75, -1.96], ["O", 0.08, 2.62, 2.18], ["O", 0.49, 3.23, -1.93], ["O", 3.17, 0.25, 2.14]], "-4, not settled": [["O", -0.16, -0.07, 2.32], ["O", 1.62, 1.74, -0.15], ["Pb", -2.1, 1.53, -0.17], ["Pb", 1.86, -1.86, -0.22], ["Zr", 1.38, 1.31, 1.97], ["Zr", 1.26, 1.19, -2.18], ["Zr", -1.46, -1.61, 1.77], ["Zr", -1.42, -1.53, -2.07], ["O", -0.02, -0.25, -2.94], ["O", -1.95, -2.27, -0.17], ["O", 2.88, -0.19, 1.7], ["O", 2.92, -0.16, -2.04], ["O", -2.99, -0.13, -1.97], ["O", -3.15, -0.3, 1.71], ["O", 0.18, 3.0, 2.16], ["O", 0.01, 2.83, -2.53]]}}}, "notes": {"on all the methods": ["Charges from +4 to −4 were calculated, in a supercell of 80 atoms whose images lie 10.1 Å apart. There, at one mean-value k-point, away from Γ, VASP relaxed 100 defect structures with PBEsol, and then, with r²SCAN, the best at each charge that the defect held. A relaxation stops, often at its first step in the second functional, once it is predicted to gain under 4 meV more in the first or 8 meV in the second (16 after its first step), and that gain is counted. One that runs out of steps may have up to 50 meV left. The size correction (after Kumagai and Oba) uses a static permittivity of 46 to 157 by axis.", "Only its likeliest places were calculated, so a lower one may have been missed.", "A guest that takes a host atom's site, and leaves that atom between the others, can count as this defect too, but the search often misses such forms. The values aren't compared with those of the two as separate defects, which may cost less.", "Every value leaves out spin–orbit coupling, which in r²SCAN narrows the host's gap by 0.29 eV (9%).", "The host was relaxed with its symmetry kept. On a coarser k-mesh that both codes took, VASP's gap with the supercell's PAW files differs from our DFT code's in HSE06 by +0.016 eV (+0.4%), and in DD-RSH-CAM by +0.048 eV (+1.1%). The conduction-band bottom is set by our DFT code's gap, so depths below it from VASP's cells would change by as much against VASP's own.", "DD-RSH-CAM's share of exact exchange comes from the electronic permittivity in r²SCAN, and wasn't made self-consistent. Fitted to the screening in the random-phase approximation on r²SCAN's bands, its inverse range is 1.36 Å⁻¹.", "The search can miss a lower structure. In the quickest 59 settled defects of a random sample, twelve further random starting structures at each charge that they held lowered the least energy at some Fermi level by over 0.1 eV in 8, in r²SCAN's first supercell, and by up to 1.3 eV (26% of that gap). This record's search had no such random structures.", "To scale any error here, 0.1 eV is 2.6% of this crystal's gap in HSE06. The tests and other runs of ours that the methods' notes cite mostly used earlier builds of the programs."], "on r²SCAN": ["The band edges are HSE06's, by our DFT code, 3.9 eV apart, with the top placed by VASP. Aligned by the mean electrostatic potential, HSE06's valence-band top lies 0.45 eV below r²SCAN's, and its conduction-band bottom 0.14 eV above r²SCAN's, whose gap is 3.27 eV with the supercell's settings. Unless it is said below, a deep level stays put while those edges move, so its depth changes by that edge's shift.", "The defect's levels aren't settled, since at a charge of −4 a rearrangement reached the far half of the cell. Started from the same rearrangement, the perfect supercell falls by 0.30 eV in PBEsol, so at the search's rough settings the crystal itself isn't stable.", "The study goes on without counting those runs of the defect, so none of the numbers below is settled. As the Fermi level rises through the gap, the defect's charge goes from +4 to +2, then 0, then −2, then −4. (+4/+2) lies 0.89 eV above the valence-band top and 2.96 eV below the conduction-band bottom. It takes more than one electron at once, but there the charge +3 lies 0.03 eV higher, so near that a negative U isn't shown. (+2/0) lies 1.88 eV above the valence-band top and 1.97 eV below the conduction-band bottom. It takes more than one electron at once, but there the charge +1 lies 0.03 eV higher, so near that a negative U isn't shown. (0/−2) lies 3.47 eV above the valence-band top and 0.38 eV below the conduction-band bottom. It takes more than one electron at once (negative U), and there the charge −1 lies 0.49 eV higher. (−2/−4) lies 3.56 eV above the valence-band top and 0.30 eV below the conduction-band bottom. It takes more than one electron at once (negative U), and there the charge −3 lies 0.19 eV higher.", "At a charge of +2, it has 4 O at 2.03 to 2.07 Å. At a charge of +4, it has 4 O at 2.04 Å. At a charge of 0, it has 2 O at 2.10 Å. At a charge of −2, it has 2 O at 2.33 to 2.35 Å, 2 Pb at 2.63 Å and 1 Zr at 2.82 Å, and 2 O atoms have moved 0.7 to 0.8 Å away from it. At a charge of −4, it has 2 O at 2.32 to 2.38 Å, 2 Pb at 2.60 to 2.64 Å and 3 Zr at 2.74 to 2.80 Å, and 3 O atoms have moved 0.8 to 0.9 Å away from it.", "Formation energy, not settled: 2.17 eV with the Fermi level in mid-gap (−3.39 eV at the valence-band top and 0.80 eV at the conduction-band bottom), under the conditions of growth that favour the defect most, with a chemical potential, counted from the element at 0 K, of 0.00 eV for Pd, in equilibrium with solid Pd₃Pb from the Materials Project, solid PbPdO₂ from the Materials Project and solid PbO from the Materials Project. Where the energy is below zero, the defect would form until it had moved the Fermi level. These energies put the crystal 34 meV per atom above its competing phases of other formulas, so it is taken as level with them, which narrows the chemical potentials' range or fixes them.", "At a charge of +2 the defect can capture an electron from the conduction-band bottom, which frees 1.94 eV. Its luminescence isn't settled, since its levels aren't, so these numbers are only for information. The atoms then rearrange, by 34.4 amu^½ Å in mass-weighted distance, and give 1.41 eV to phonons, so the emission peaks at 0.53 eV. Of that relaxation, 0.26 eV is the correction for the cell's size, mostly for the ions' polarisation beyond it. The motion and its forces are only those within the cell. An atom moves by 1.5 Å or more, even to the nearest copy of the final structure. By the forces that set off that motion, the phonons' mean energy is 55 meV, and so the Huang–Rhys factor is 26. That makes the band 0.65 eV wide at half its height in the cold, and 0.74 eV at 300 K. The two states' parabolas cross 0.05 eV up, which is the classical barrier to capture without light. Any error in HSE06's gap passes into these energies. This capture is at the level (+2/+1), 1.92 eV above the valence-band top and 1.94 eV below the conduction-band bottom. That isn't among the levels above, since the state at a charge of +1 misses being stable by 0.03 eV where it comes nearest. In that state, with one unpaired electron and 61% of the atoms' spin on one Pd, it has 4 O at 2.12 to 2.44 Å.", "At a charge of −2 and −4 at least one starting structure didn't settle, or moved atoms too far out for this cell, and is left out. Where Pd has a partly filled d or f shell, its levels are less sure, since r²SCAN misplaces such a shell. That near the conduction-band bottom, and at so high a charge, (−2/−4) may not lie in the gap at all, given the error of the correction for the cell's size. The search stops at a charge of −4, though the defect may have room for more electrons. So a level may be missing, and the formation energy too high where the Fermi level is high.", "These further numbers aren't settled. Another state at a charge of −4 isn't counted, since a rearrangement reached the far half of the cell. If it is counted, then by r²SCAN's own states, at +4, +3, +2, +1, 0, −1, −2, −3 and −4, (0/−4) lies 0.44 eV below the conduction-band bottom. A rearranged cell's energy may include the 0.30 eV that the perfect supercell gains too.", "The chemical potentials rest on energies at 0 K in r²SCAN, by our DFT code, of the elements, the host and any competing phases, each relaxed within its symmetry and searched for lower magnetic states in small cells. Those phases were picked from lists of known and predicted crystals by earlier calculations and learned potentials' estimates, so one may have been missed. Unmeasured cells that seem to be only the host with a little of the guest weren't counted.", "No charge more positive than +4 was calculated, though it may reach one, so a level may be missing, and the formation energy too high.", "Only the nearest neighbours are listed, so longer bonds may be left out."], "on HSE06": ["The defect's levels aren't settled, since at a charge of −4 a rearrangement reached the far half of the cell. Started from the same rearrangement, the perfect supercell falls by 0.30 eV in PBEsol, so at the search's rough settings the crystal itself isn't stable. The study goes on without counting those runs of the defect, so none of the numbers below is settled.", "Our DFT code then relaxed the perfect cell and ten of the defect's structures in HSE06, on the same lattice. The perfect cell's atoms moved by up to 0.05 Å, which gained 0.08 eV, and the defect's structures were given the same moves beforehand. The valence-band top and the gap of 3.92 eV are HSE06's by our DFT code for the crystal's own cell, whose atoms were relaxed likewise, but on a k-mesh and with its symmetry kept. That widened the gap by 0.07 eV.", "At each structure's end our DFT code searched for a lower electronic state, with the net spin free. The atoms were held in that search, so it can miss a state that is lower only once they have moved. For the states that count it found none more than 0.03 eV lower.", "As the Fermi level rises through the gap, the defect's charge goes from +4 to +3, then +2, then +1, then 0, then −2, then −4. (+4/+3) lies 0.61 eV above the valence-band top and 3.31 eV below the conduction-band bottom. (+3/+2) lies 0.77 eV above the valence-band top and 3.15 eV below the conduction-band bottom. (+2/+1) lies 1.91 eV above the valence-band top and 2.01 eV below the conduction-band bottom. (+1/0) lies 1.99 eV above the valence-band top and 1.94 eV below the conduction-band bottom. (0/−2) lies 3.48 eV above the valence-band top and 0.44 eV below the conduction-band bottom. It takes more than one electron at once (negative U), and there the charge −1 lies 0.55 eV higher. (−2/−4) lies 3.60 eV above the valence-band top and 0.32 eV below the conduction-band bottom. It takes more than one electron at once (negative U), and there the charge −3 lies 0.24 eV higher.", "Counting from the valence-band top, the study from r²SCAN's energies, in HSE06's gap of 3.85 eV on r²SCAN's structure, has (+4/+2) at 0.89 eV; (+2/0) at 1.88 eV; (0/−2) at 3.47 eV; (−2/−4) at 3.56 eV.", "At a charge of +2, it has 4 O at 2.02 to 2.05 Å. At a charge of +3, with one unpaired electron and 31% of the atoms' spin on one Pd, it has 4 O at 2.01 to 2.04 Å. At a charge of +1, with one unpaired electron and 63% of the atoms' spin on one Pd, it has 4 O at 2.12 to 2.37 Å. At a charge of +4, it has 4 O at 2.02 Å. At a charge of 0, it has 2 O at 2.09 Å.", "The defect's own relaxation in HSE06 gained 0.07 eV at +4, 0.05 eV at +3, 0.05 eV at +2, 0.04 eV at +1, 0.03 eV at 0, 0.05 eV at −1, 0.12 eV at −2, 0.15 eV at −3 and 0.18 eV at −4.", "At a charge of 0 the defect can capture a hole from the valence-band top, which frees 1.99 eV. Its luminescence isn't settled, since its levels aren't, so these numbers are only for information. The atoms then move, by 3.7 amu^½ Å in mass-weighted distance, and give 0.76 eV to phonons, so the emission peaks at 1.23 eV. Of that relaxation, 0.27 eV is the correction for the cell's size, mostly for the ions' polarisation beyond it. The motion and its forces are only those within the cell. By the forces that set off that motion, the phonons' mean energy is 42 meV, and so the Huang–Rhys factor is 18. That makes the band 0.42 eV wide at half its height in the cold, and 0.51 eV at 300 K. The two states' parabolas cross 0.49 eV up, which is the classical barrier to capture without light. Any error in HSE06's gap passes into these energies.", "At a charge of −2 and −4 at least one starting structure didn't settle, or moved atoms too far out for this cell, and is left out. Where Pd has a partly filled d or f shell, its levels are less sure, since its starting structures and spins come from semilocal functionals, and a hybrid too can misplace such a shell. The search stops at a charge of −4, though the defect may have room for more electrons. So a level may be missing where the Fermi level is high.", "These further numbers aren't settled. Another state at a charge of −4 isn't counted, since a rearrangement reached the far half of the cell before the hybrid's own relaxation. If it is counted, then by HSE06's own states, at +4, +3, +2, +1, 0, −1, −2, −3 and −4, (0/−4) lies 0.48 eV below the conduction-band bottom. A rearranged cell's energy may include the 0.30 eV that the perfect supercell gains too.", "No charge more positive than +4 was calculated, though it may reach one, so a level may be missing, and the formation energy too high.", "Only the nearest neighbours are listed, so longer bonds may be left out."], "on DD-RSH-CAM": ["The defect's levels aren't settled, since at a charge of −4 a rearrangement reached the far half of the cell. Started from the same rearrangement, the perfect supercell falls by 0.30 eV in PBEsol, so at the search's rough settings the crystal itself isn't stable. The study goes on without counting those runs of the defect, so none of the numbers below is settled.", "Our DFT code then relaxed the perfect cell and ten of the defect's structures in DD-RSH-CAM, on the same lattice. The perfect cell's atoms moved by up to 0.17 Å, which gained 0.35 eV, and the defect's structures were given the same moves beforehand. The valence-band top and the gap of 4.42 eV are DD-RSH-CAM's by our DFT code for the crystal's own cell, whose atoms were relaxed likewise, but on a k-mesh and with its symmetry kept. That widened the gap by 0.08 eV. DD-RSH-CAM's share of exact exchange falls from 100% at short range to 18% at long range, which is the inverse of the crystal's electronic permittivity, and is half way between at 0.4 Å. Where a band edge is made of d levels whose shell isn't full, DD-RSH-CAM's gap can be far too wide: by 1 to 3 eV in the monoxides from MnO to NiO (Liu et al., 2020, J. Phys.: Condens. Matter 32, 015502). In our tests it is 0.7 eV too wide in TiO₂, whose shell is empty, and in LiCoO₂, whose cobalt has no moment, it is 6.5 eV where HSE06 gives 4.2.", "At each structure's end our DFT code searched for a lower electronic state, with the net spin free. The atoms were held in that search, so it can miss a state that is lower only once they have moved. For the states that count it found none more than 0.03 eV lower.", "Its levels in DD-RSH-CAM aren't settled, since the perfect crystal itself gains 0.32 eV in that hybrid, on r²SCAN's lattice, by the distortion that the defect sets off.", "Counting from the valence-band top, the study from r²SCAN's energies, in HSE06's gap of 3.9 eV, has (+4/+2) at 0.89 eV; (+2/0) at 1.88 eV; (0/−2) at 3.47 eV; (−2/−4) at 3.56 eV. That puts (+4/+2) 2.96 eV, (+2/0) 1.97 eV, (0/−2) 0.38 eV and (−2/−4) 0.30 eV below HSE06's conduction-band bottom.", "These further numbers aren't settled. Another state at a charge of −4 isn't counted, since a rearrangement reached the far half of the cell before the hybrid's own relaxation. If it is counted, then by DD-RSH-CAM's own states, at +4, +3, +2, +1, 0, −1, −2, −3 and −4, (+4/+3) lies 0.28 eV above the valence-band top, (+3/+2) lies 1.11 eV above the valence-band top, (+2/0) lies 1.85 eV below the conduction-band bottom, (0/−2) lies 0.75 eV below the conduction-band bottom and (−2/−4) lies 0.50 eV below the conduction-band bottom. A rearranged cell's energy may include the 0.30 eV that the perfect supercell gains too."]}, "run_times": ["HSE06 single point, with a search for lower states, in our DFT code (80 atoms): 17 s on one H100.", "HSE06 relaxation, with a search for lower states, in our DFT code (80 atoms): 17 s on one H200.", "HSE06 band edges of the host in our DFT code (40 atoms): 43 s on 16 vCPUs (AMD EPYC).", "HSE06 relaxation of the host's own cell in our DFT code (40 atoms): 519 s on 8 vCPUs (Intel Xeon).", "HSE06 band edges of the host in our DFT code (40 atoms): 272 s on 8 vCPUs (Intel Xeon).", "HSE06 relaxation, with a search for lower states, in our DFT code, 11 runs (80 to 81 atoms): 1,057 to 6,472 s each on 8 vCPUs (AMD EPYC, Intel Xeon).", "DD-RSH-CAM single point, with a search for lower states, in our DFT code (80 atoms): 790 s on 8 vCPUs (AMD EPYC).", "DD-RSH-CAM relaxation, with a search for lower states, in our DFT code, 12 runs (80 to 81 atoms): 965 to 11,868 s each on 8 vCPUs (AMD EPYC, Intel Xeon).", "DD-RSH-CAM band edges of the host in our DFT code (40 atoms): 105 s on 16 vCPUs (AMD EPYC).", "DD-RSH-CAM relaxation of the host's own cell in our DFT code (40 atoms): 431 s on 8 vCPUs (AMD EPYC).", "DD-RSH-CAM band edges of the host in our DFT code (40 atoms): 444 s on 8 vCPUs (Intel Xeon).", "HSE06 single point, with a search for lower states, in our DFT code (81 atoms): 1,008 s on 8 vCPUs (Intel Xeon)."]}